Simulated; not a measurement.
{"formula": "GeNb3Te6", "space_group": "Pnma", "property": "band gap", "method": {"name": "HSE06, without phonons or spin–orbit coupling", "program": "dft", "known_error": "In our tests HSE06 left no gap in two magnets that are measured to have one of about 1 eV or more."}, "notes": ["The calculation keeps the crystal's symmetry, so it could miss a gap that needs orbitals or charges to order, or atoms to pair.", "Spin–orbit coupling, which is left out, can open a gap in a partly filled 4d or 5d shell.", "An atomic sphere holds only a third to three quarters of a 4d or 5d ion's spin."], "caution": "The crystal's structure or ground state is in some doubt; see the notes after the results.", "structure": {"cell": {"a": 6.479, "b": 14.146, "c": 11.623}, "sites": [["Ge", "4c", 0.0747, 0.25, 0.0753], ["Nb", "4c", 0.1732, 0.25, 0.8342], ["Nb", "4c", 0.1948, 0.25, 0.5306], ["Nb", "4c", 0.4658, 0.25, 0.186], ["Te", "8d", 0.138, 0.6208, 0.4947], ["Te", "8d", 0.1475, 0.6178, 0.1814], ["Te", "8d", 0.2122, 0.6175, 0.8408]], "relaxed_in": "r²SCAN+rVV10", "starting_structure": "a calculated one from the Materials Project"}, "values": {"band_gap_eV": 0.0, "sizes_of_the_largest_moments_within_atomic_spheres_μB": {"Nb": 0.29}}, "ground_state": {"method": "r²SCAN+rVV10", "program": "dft", "energy_above_hull_meV_per_atom": 0, "band_gap_eV": 0.0, "band_gap_with_spin_orbit_eV": 0.0, "magnetic_order": "antiferromagnetic", "kind_of_order_is_decided_in_this_method": false}, "notes_on_the_results": {"notes": ["The remaining notes are on the crystal's structure and ground state.", "The magnetic order is undecided, since the lowest states are too close to rank with confidence. Only some starts reach its moments, and DFT often gives such a metal moments that the real one lacks, so this one's may not be real.", "In its magnetic order, a distortion shifts atoms by up to 0.01 Å, which is averaged out in the structure that is given."]}, "run_times": {"this_property": ["HSE06 single point with band energies (80 atoms, 2 k-points, bands at 3 k-points, spin-polarised): 2.2 h on 32 vCPUs (Intel Xeon).", "PBEsol+U single point, 4 runs (80 atoms, 2 k-points, spin-polarised): 69 s to 2.1 min each on 4 vCPUs (AMD EPYC), summing to 6.8 min.", "PBEsol+U single point (80 atoms, 2 k-points, spin-polarised): 38 s on 16 vCPUs (AMD EPYC).", "PBEsol+U search for the lowest filling of the orbitals (80 atoms, 2 k-points, spin-polarised, light settings): 4.2 min on 16 vCPUs (AMD EPYC).", "HSE06 single point with band energies (80 atoms, 2 k-points, bands at 3 k-points, spin-polarised): 10 min on 32 vCPUs (Intel Xeon).", "Together these used 77 vCPU-hours."]}}